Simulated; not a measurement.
{"formula": "CsCl", "space_group": "Pm-3m", "property": "relaxed structure and ground state", "method": {"name": "revPBE+D3", "program": "dft", "in_general": "The crystal is relaxed with density functional theory in a plane-wave PAW code, using revPBE+D3, with spin. That is revPBE, a GGA functional, with the D3(BJ) correction for dispersion forces. DFT starts from a learned potential's guess (PET-MAD or PET-OMat) where that lies near the starting structure, and from the starting structure too where the guess goes far. A few collinear magnetic orders are tried wherever a moment survives, and the relaxation keeps the starting symmetry unless such an order lowers it. All this is at 0 K, for perfectly ordered crystals, without zero-point energy, spin–orbit coupling or a Hubbard U."}, "structure": {"cell": {"a": 4.197}, "sites": [["Cs", "1a", 0, 0, 0], ["Cl", "1b", 0.5, 0.5, 0.5]], "relaxed_in": "revPBE+D3", "starting_structure": "a measured one from the Crystallography Open Database", "before_relaxation": {"space_group": "Pm-3m", "cell": {"a": 4.115}, "sites": [["Cs", "1a", 0, 0, 0], ["Cl", "1b", 0.5, 0.5, 0.5]]}}, "values": {"volume_Å3_per_atom": 36.97, "density_g_per_cm3": 3.78, "formation_energy_eV_per_atom": -2.119, "band_gap_eV": 5.29, "least_direct_gap_eV": 5.29, "magnetic_order": "none"}, "measured": ["Measured at an unlisted temperature: a = 4.123 Å (Wyckoff, Crystal Structures, volume 1, 1963; COD 9008789). The relaxed volume is 5.5% larger.", "The calculation began from the structure of COD 9009743 (the Crystallography Open Database).", "That cell is probably in kX units, and so 0.2% too short, which makes its volume 0.6% too small."], "notes_on_the_results": {"notes": ["Relaxed CsCl: space group Pm-3m, 2 atoms in the primitive cell, 36.97 Å³ per atom, 3.78 g/cm³", "Neighbours: Cs has 8 Cl at 3.63 Å [CsCl₈ cube]. Cl has 8 Cs at 3.63 Å.", "Formation energy: −2.119 eV per atom, from bcc Cs (space group Im-3m) and Cl₂ molecules.", "Magnetism: no moments survive from a start with parallel spins.", "Band gap (revPBE+D3): 5.29 eV, direct, at Γ."]}, "run_times": {"this_calculation": ["revPBE+D3 single point (2 atoms, 128 k-points, spin-polarised): 3 s on 4 vCPUs (Intel Xeon).", "revPBE+D3 relaxation, 2 runs (2 atoms): 3 s (128 k-points, 5 steps) and 7 s (500 k-points, 2 steps) on 4 vCPUs (Intel Xeon).", "revPBE+D3 single point with band energies, 2 runs (2 atoms, 128 k-points): 1 s (bands at 2 k-points) and 3 s (bands at 48 k-points) on 4 vCPUs (Intel Xeon).", "s-dftd3, D3 dispersion energies at several volumes (2 atoms): 1 s on 4 vCPUs (AMD EPYC).", "Together these used 72 vCPU-seconds."]}}